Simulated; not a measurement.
{"formula": "Zn2SnSiAs4", "space_group": "I-42m", "property": "Mössbauer parameters", "of": {"nucleus": "119Sn"}, "method": {"name": "r²SCAN", "program": "dft", "known_error": "In our tests its isomer shifts missed 27 measured ones by 0.12 mm/s on average, and its splittings were typically a quarter off, and too large for tin(II)."}, "notes": ["The parameters are for atoms at rest. Velocities are for the γ ray of 23.87 keV. The splitting has the sign of eQVzz, for the excited level's tabulated quadrupole moment Q of −132 mb (Stone, IAEA, INDC(NDS)-0833, 2021).", "The isomer shift is against CaSnO₃ or SnO₂, from the density at the nucleus by a straight line that is fitted to the measured shifts of 27 sites. How well it ranks similar crystals hasn't been tested.", "Spin–orbit coupling is left out, which can move the gradients at and beside Sn. In our tests it moved some heavy elements' by next to nothing, and Bi's in Bi₂Se₃ by over half."], "caution": "The crystal's structure or ground state is in some doubt; see the notes after the results.", "structure": {"cell": {"a": 5.702, "c": 11.432}, "sites": [["Zn", "4d", 0, 0.5, 0.25], ["Sn", "2a", 0, 0, 0], ["Si", "2b", 0, 0, 0.5], ["As", "8i", 0.2297, 0.2297, 0.3697]], "relaxed_in": "r²SCAN", "starting_structure": "a calculated one from the Alexandria database"}, "values": {"sites": {"Sn": {"isomer_shift_mm_per_s": 1.86, "quadrupole_splitting_mm_per_s": -0.21, "Vzz_1e21_V_per_m2": 2.48, "asymmetry": 0, "Vzz_axis": "along c"}}}, "ground_state": {"method": "r²SCAN", "program": "dft", "energy_above_hull_meV_per_atom": 15, "magnetic_order": "none"}, "notes_on_the_results": {"notes": ["By Löwdin's projections, Sn's valence shell holds 1.33 s and 2.19 p electrons, of which the p orbital along the axis of Vzz holds 0.71 electrons, and the two across it 0.74 each on average. These counts move charge from anions to cations, so they compare only between sites with like neighbours, and to about 0.03 electron. In our tests an imbalance of under 0.2 electron followed the gradient poorly. In a few test crystals an s electron was worth about +3.6 mm/s of shift, and a p electron −0.4.", "The remaining notes are on the crystal's structure and ground state.", "In r²SCAN, a gap as narrow as this crystal's is often half the real one, or less."]}, "run_times": {"this_property": ["r²SCAN single point with electric field gradients (8 atoms, 200 k-points): 11 s on 4 vCPUs (AMD EPYC).", "r²SCAN single point (8 atoms, 200 k-points): 14 s on 4 vCPUs (AMD EPYC).", "Together these used 1.7 vCPU-minutes."]}}